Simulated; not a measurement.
{"formula": "SrAl2Te4", "space_group": "I422", "property": "piezoelectric response", "method": {"name": "r²SCAN+rVV10, from the Berry phases and stresses of strained cells, the Born charges and the vibrations at Γ, at 0 K, with the response to a field in r²SCAN", "program": "dft", "known_error": "In our tests of r²SCAN on three crystals like wurtzite, d₃₃ was 2 to 20% from the measured one, and a soft crystal's coefficients, or those whose electrons' and atoms' parts largely cancel, can be much further off."}, "notes": ["The coefficients are the independent ones of one domain, in Voigt's notation, with x along a and y in the plane of a and b. e is for a held strain, and d for a free crystal. Both change sign in the inverted crystal.", "The values leave out spin–orbit coupling.", "The remaining notes are on the crystal's structure and ground state.", "The gap in r²SCAN+rVV10 is typically 20 to 30% too narrow, by our tests.", "With spin–orbit coupling a gap in r²SCAN+rVV10 is usually too narrow, so it needn't be nearer the real one than the gap without."], "caution": "Some of these results are doubtful; see the notes after them.", "values": {"largest_longitudinal_e_C_per_m2": 0.0, "largest_longitudinal_d_pC_per_N": 0.0, "largest_shear_d_pC_per_N": 3.6, "size_of_hydrostatic_d_pC_per_N": 0.0, "largest_longitudinal_g_mV_m_per_N": 0.0, "largest_thickness_coupling_k2_percent": 0.0, "largest_shear_thickness_coupling_k2_percent": 0.1, "largest_clamped_film_e31f_C_per_m2": 0.08, "largest_harvesting_figure_GPa": 0.07, "e_C_per_m2": {"e14": -0.08}, "d_pC_per_N": {"d14": -3.6}, "elastic_constants_GPa": {"C11": 40.6, "C12": 21.5, "C13": 17.0, "C33": 78.0, "C44": 21.7, "C66": 18.1}}, "structure": {"cell": {"a": 8.312, "c": 6.688}, "sites": [["Sr", "2a", 0, 0, 0], ["Al", "4c", 0, 0.5, 0], ["Te", "8j", 0.1727, 0.6727, 0.25]], "relaxed_in": "r²SCAN+rVV10", "starting_structure": "a calculated one from the Materials Project"}, "ground_state": {"method": "r²SCAN+rVV10", "program": "dft", "energy_above_hull_meV_per_atom": 13, "magnetic_order": "none"}, "notes_on_the_results": {"notes": ["Its symmetry allows a shear response alone, and no longitudinal one. Of e₁₄, −0.06 comes from the electrons with the atoms held, and −0.02 from the atoms' shifts.", "A plate's most nearly longitudinal thickness vibration has a coupling k² of under 0.1%, however the plate is cut. A shear thickness vibration's k² is up to 0.1%, with the normal along (x, y, z) = (0.56, 0.56, 0.60). Its motion is along (x, y, z) = (0.71, −0.71, 0.00), with an e of 0.04 C/m² in size and a stiffness at zero field of 13.9 GPa. The static permittivity along that normal is 11.0.", "In a film that its substrate holds in the plane, the transverse coefficient e₃₁,f, which is the charge on its faces for a stretch in the plane, is up to 0.08 C/m² in size, with the film's normal along (x, y, z) = (0.40, 0.91, 0.08). With that normal, e₃₁,f is +0.08 C/m² for a stretch along (x, y, z) = (0.63, −0.34, 0.70), against −0.08 for one across that. Of the +0.08, +0.06 comes from the electrons with the atoms held, and +0.02 from the atoms' shifts. The harvesting figure e₃₁,f²/ε is up to 0.07 GPa, with the normal along (x, y, z) = (0.40, 0.91, 0.07), where the film's relative permittivity is 9.8.", "The largest shear coefficient of any cut is 3.6 pC/N in size, with the field along any direction normal to c, and the shear in the plane normal to the field. The crystal isn't polar, so an equal pressure on all sides gives no polarisation.", "No total e here reaches 0.1 C/m², and two programs' values can differ by 0.02 C/m², so e and the figures that follow from it are rough.", "The remaining notes are on the crystal's structure and ground state.", "The crystal lies 13 meV per atom above another structure of this formula, one built by analogy with a form of BaAl₂Te₄, in space group P4/nbm."]}, "run_times": {"this_property": ["r²SCAN+rVV10 finite-difference Γ-point phonons with their ground state (7 atoms, 4×4×4 k-mesh): 31 s on 16 vCPUs (Intel Xeon).", "r²SCAN DFPT permittivity and Born charges with their ground state (7 atoms, 4×4×4 k-mesh, further k-points of its own for the field's response): 40 s on 4 vCPUs (Intel Xeon).", "r²SCAN+rVV10 single point with Berry-phase polarisation, 5 runs (7 atoms, 5×5×5 k-mesh): 10 to 27 s each on 4 vCPUs (Intel Xeon), summing to 99 s.", "Together these used 18 vCPU-minutes."]}}